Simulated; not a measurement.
{"formula": "TlVO2F2", "space_group": "P2_1/m", "property": "orbital make-up of the electronic states", "method": {"name": "r²SCAN, with Löwdin's projections of the states", "program": "our DFT code", "known_error": "In our tests on 61 crystals, our DFT code and VASP agreed within 0.05 eV on a centre and 1 point on a share nine times in ten, but another choice of orbitals often changes a share by 10 to 60% of itself, and typically moves a centre by 0.1 eV, or by 0.3 for an early metal's d and 0.7 for a metal's p."}, "notes": ["Our DFT code projects the states on free atoms' orbitals, made orthogonal by Löwdin's method, and our own script averages over energy, so counts and shares are approximate.", "A shell's centre is the mean energy of the middle 80% of its filled states, over all its element's atoms, and its marks are the means around their 10% and 90% points. Its count includes its share of the bonds, so a formally empty shell has one too.", "What a shell has below the lowest energy that is counted, as in the 2s bands of N, O and F, is left out, so its count can be short.", "Energies are from the valence-band top, and states are counted down to −12 eV, or −17 for Tl 6s. A shell may have gaps between its marks, so its centre is a mean and needn't be a level. Weight in a distant band can pull a mark far out, and the centre too.", "The shares of the highest filled and the lowest empty state are means over any states that are degenerate with them. Those within 0.3 eV can differ, since a flatter band nearby can outweigh that state.", "The rest of the states lies in shells that aren't named, such as most elements' outer s, or in no orbital, as between the atoms. Most metals' empty p shells aren't projected on, so their neighbours' counts and shares take in part of that weight.", "These states are calculated without spin–orbit coupling, which would split Tl 6p.", "The remaining notes are on the crystal's structure and ground state.", "The gap in r²SCAN is typically 20 to 30% too narrow, by our tests."], "structure": {"cell": {"a": 7.017, "b": 3.536, "c": 8.048, "beta": 105.28}, "sites": [["Tl", "2e", 0.1225, 0.25, 0.2631], ["V", "2e", 0.3681, 0.25, 0.8278], ["O", "2e", 0.2157, 0.25, 0.642], ["O", "2e", 0.588, 0.25, 0.1139], ["F", "2e", 0.1695, 0.25, 0.9475], ["F", "2e", 0.6006, 0.25, 0.7574]], "relaxed_in": "r²SCAN", "starting_structure": "a calculated one, made by putting other elements into a structure from the Materials Project or the Crystallography Open Database and relaxing it with the learned potential PET-OMat"}, "values": {"filled_shells": {"Tl 6s": {"electrons_per_atom": 1.8, "centre_eV": -1.99, "lower_mark_eV": -5.1, "upper_mark_eV": -0.2}, "Tl 6p": {"electrons_per_atom": 0.4, "centre_eV": -3.28, "lower_mark_eV": -5.0, "upper_mark_eV": -0.8}, "V 3d": {"electrons_per_atom": 2.8, "centre_eV": -3.68, "lower_mark_eV": -4.9, "upper_mark_eV": -1.5}, "O 2p": {"electrons_per_atom": 4.7, "centre_eV": -2.38, "lower_mark_eV": -4.5, "upper_mark_eV": -0.7}, "F 2p": {"electrons_per_atom": 5.5, "centre_eV": -3.29, "lower_mark_eV": -4.9, "upper_mark_eV": -1.4}}, "shares_within_0.3_eV_of_the_valence_band_top_percent": {"Tl 6s": 51, "F 2p": 23, "O 2p": 20, "V 3d": 3, "Tl 6p": 2, "the rest": 1}, "shares_within_0.3_eV_of_the_conduction_band_bottom_percent": {"V 3d": 85, "F 2p": 11, "O 2p": 3, "Tl 6p": 1, "the rest": 1}, "shares_of_the_highest_filled_state_percent": {"Tl 6s": 50, "F 2p": 26, "O 2p": 20, "V 3d": 3, "Tl 6p": 1, "the rest": 1}, "shares_of_the_lowest_empty_state_percent": {"V 3d": 87, "F 2p": 12, "Tl 6p": 1}}, "ground_state": {"method": "r²SCAN", "program": "our DFT code", "energy_above_hull_meV_per_atom": 19, "magnetic_order": "none"}, "notes_on_the_results": {"notes": ["The remaining notes are on the crystal's structure and ground state.", "Another structure of this formula, one built by analogy with a form of LiVO₂F₂, in space group P2_1/c, lies 13 meV per atom below the crystal."]}, "run_times": {"this_property": ["Our DFT code, r²SCAN single point with density of states (12 atoms, 112 k-points, 896-point k-mesh for the density of states): 34 s on 16 vCPUs (Intel Xeon)."]}}